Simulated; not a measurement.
{"formula": "La4NSeS2", "space_group": "P2/m", "property": "orbital make-up of the electronic states", "method": {"name": "r²SCAN, with Löwdin's projections of the states", "program": "our DFT code", "known_error": "In our tests on 61 crystals, our DFT code and VASP agreed within 0.05 eV on a centre and 1 point on a share nine times in ten, but another choice of orbitals often changes a share by 10 to 60% of itself, and typically moves a centre by 0.1 eV, or by 0.3 for an early metal's d and 0.7 for a metal's p."}, "notes": ["Our DFT code projects the states on free atoms' orbitals, made orthogonal by Löwdin's method, and our own script averages over energy, so counts and shares are approximate.", "A shell's centre is the mean energy of the middle 80% of its filled states, over all its element's atoms, and its marks are the means around their 10% and 90% points. Its count includes its share of the bonds, so a formally empty shell has one too.", "What a shell has below the lowest energy that is counted, as in the 2s bands of N, O and F, is left out, so its count can be short.", "Energies are from the Fermi level, and states are counted down to −12 eV. A shell may have gaps between its marks, so its centre is a mean and needn't be a level. Weight in a distant band can pull a mark far out, and the centre too.", "Densities of states are of both spins, and are converged to about 5%, except beside narrow peaks and in dips. Those at the Fermi level are averaged over about 0.1 eV, so beside a steep edge they take in its tail.", "The rest of the states lies in shells that aren't named, such as most elements' outer s, or in no orbital, as between the atoms. Most metals' empty p shells aren't projected on, so their neighbours' counts and shares take in part of that weight.", "The d shell of La is wide enough to take in part of the neighbours' states, so its weight in the filled states and at the Fermi level can be too high.", "The f shell of La is empty in the free atom, so its count is mixed in from other states, and its weight in the filled states and at the Fermi level depends much on the projection.", "These states are calculated without spin–orbit coupling, which would split Se 4p."], "structure": {"cell": {"a": 7.087, "b": 4.059, "c": 7.231, "beta": 108.92}, "sites": [["La", "2m", 0.2399, 0, 0.7782], ["La", "2n", 0.2232, 0.5, 0.215], ["N", "1a", 0, 0, 0], ["Se", "1f", 0, 0.5, 0.5], ["S", "1e", 0.5, 0.5, 0], ["S", "1g", 0.5, 0, 0.5]], "relaxed_in": "r²SCAN", "starting_structure": "a calculated one from the Alexandria database"}, "values": {"filled_shells": {"La 5d": {"electrons_per_atom": 1.8, "centre_eV": -2.89, "lower_mark_eV": -5.2, "upper_mark_eV": -0.3}, "La 4f": {"electrons_per_atom": 0.2, "centre_eV": -2.52, "lower_mark_eV": -4.7, "upper_mark_eV": -0.2}, "N 2p": {"electrons_per_atom": 4.0, "centre_eV": -2.78, "lower_mark_eV": -3.4, "upper_mark_eV": -2.6}, "Se 4p": {"electrons_per_atom": 4.4, "centre_eV": -4.35, "lower_mark_eV": -5.4, "upper_mark_eV": -3.6}, "S 3p": {"electrons_per_atom": 4.5, "centre_eV": -4.32, "lower_mark_eV": -5.3, "upper_mark_eV": -3.2}}, "states_at_the_fermi_level_per_eV_per_atom": 0.45, "mean_states_per_eV_per_atom_in_ranges_from_the_fermi_level": {"−1.5 to 0 eV": 0.25, "−0.3 to 0 eV": 0.33, "0 to 0.3 eV": 0.4, "0 to 1.5 eV": 0.69}, "shares_at_the_fermi_level_percent": {"La 5d": 74, "La 4f": 15, "S 3p": 4, "N 2p": 2, "Se 4p": 1, "the rest": 4}, "states_at_the_fermi_level_per_eV_per_atom_of_its_element": {"La 5d": 0.67, "La 4f": 0.13, "N 2p": 0.058, "Se 4p": 0.043, "S 3p": 0.067}}, "ground_state": {"method": "r²SCAN", "program": "our DFT code", "energy_above_hull_meV_per_atom": 68, "magnetic_order": "none"}, "notes_on_the_results": {"notes": ["Within 1.5 eV of the Fermi level the density of states, per eV and atom and averaged over about 0.1 eV, is highest (1.36) at the upper end of that range. Within 1.5 eV of the Fermi level it is lowest (0.031) at the lower end of that range."]}, "run_times": {"this_property": ["Our DFT code, r²SCAN single point with density of states (8 atoms, 270 k-points, 1,600-point k-mesh for the density of states): 38 s on 16 vCPUs (AMD EPYC)."]}}